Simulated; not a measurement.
{"formula": "Pa2O4Se", "space_group": "R-3m", "property": "spin–orbit splittings at the band edges", "method": {"name": "r²SCAN with spin–orbit coupling", "program": "dft", "known_error": "In our tests on 11 semiconductors with no atom heavier than tellurium, r²SCAN's split-off energies were typically 5% under the measured ones (in Carrier and Wei, arXiv:cond-mat/0403409), while its gaps are usually too narrow, and its spin splittings have had only one test against measurement (Sakano et al., arXiv:1205.3005)."}, "notes": ["The bands, and so the gap, were made self-consistent with spin–orbit coupling, with no atom moved.", "The crystal has an inversion, which with time reversal keeps every level twofold, so no band's spins are split.", "Coordinates of k are in the reciprocal axes of the conventional cell.", "The remaining notes are on the crystal's structure and ground state.", "Few compounds of Pa have been made, so a missing competing phase is likelier than usual.", "Where empty 5f levels set the gap, that in r²SCAN can be far narrower than a hybrid functional's, and we haven't tested it against measurement.", "With spin–orbit coupling a gap in r²SCAN is usually too narrow, so it needn't be nearer the real one than the gap without."], "structure": {"cell": {"a": 3.871, "c": 23.098}, "sites": [["Pa", "6c", 0, 0, 0.2344], ["O", "6c", 0, 0, 0.1392], ["O", "6c", 0, 0, 0.4256], ["Se", "3a", 0, 0, 0]], "relaxed_in": "r²SCAN", "starting_structure": "a calculated one from the Alexandria database"}, "values": {"r²SCAN_gap_without_the_coupling_eV": 0.99, "r²SCAN_gap_with_the_coupling_eV": 0.63, "valence_top_at": "zone-boundary point k = (0, 0, 1.5)", "conduction_bottom_at": "near k = (0.29, 0.29, 0)", "valence_spin_splitting_meV": 0, "valence_spin_splitting_coefficient_α_eV_Å": 0, "conduction_spin_splitting_meV": 0, "conduction_spin_splitting_coefficient_α_eV_Å": 0}, "ground_state": {"method": "r²SCAN", "program": "dft", "energy_above_hull_meV_per_atom": 0, "magnetic_order": "none"}, "notes_on_the_results": {"notes": ["Without the coupling, neither edge is a threefold level that lies clear of the other bands, so no split-off energy is given."]}, "run_times": {"this_property": ["r²SCAN+SOC single point with band energies (7 atoms, 196 k-points, with a search for the band edges over many further k-points): 6 s on 16 vCPUs (Intel Xeon)."]}}